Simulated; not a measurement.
{"formula": "Fe2CoRh6", "space_group": "Fmmm", "property": "altermagnetism and spin splitting", "method": {"name": "r²SCAN", "program": "dft", "known_error": "Its classing of a given order agreed with a second analysis for all 137 antiferromagnets in our tests, so it is as sure as the calculated order and structure."}, "notes": ["The remaining notes are on the crystal's structure and ground state.", "r²SCAN puts the magnetic metals Cr, Fe and Co too low in energy beside many of their compounds, so one that has been made can seem unstable, most of all where that element is among its competing phases.", "r²SCAN can give a metal moments that are too large, or that the real one lacks, and can choose the wrong order."], "structure": {"cell": {"a": 3.805, "b": 11.024, "c": 11.367}, "sites": [["Fe", "8i", 0, 0, 0.3405], ["Co", "4a", 0, 0, 0], ["Rh", "8h", 0, 0.3358, 0], ["Rh", "16m", 0, 0.1608, 0.1672]], "relaxed_in": "r²SCAN", "starting_structure": "a calculated one from the Alexandria database"}, "values": {"is_altermagnet": false, "largest_spin_moment_within_a_sphere_μB": 3.24}, "ground_state": {"method": "r²SCAN", "program": "dft", "energy_above_hull_meV_per_atom": 73, "magnetic_order": "antiferromagnetic"}, "notes_on_the_results": {"notes": ["In the calculated order, spins are parallel out to 5.43 Å, and opposed in all of the Co–Fe pairs at 5.80 Å and in all of the Co–Co pairs at 5.83 Å. The real crystal's pattern can be another.", "It isn't an altermagnet, since a translation takes one spin's atoms to the other's, which makes the two spins' bands the same at every k-point. None of the orders that were searched is one."]}}